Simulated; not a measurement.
{"formula": "InAsO4", "space_group": "Cmcm", "property": "refractive index and optical absorption", "method": {"name": "r²SCAN by independent particles, moved to HSE06's gap, without excitons, local fields, phonons or spin–orbit coupling", "program": "dft", "known_error": "In our tests on 54 crystals with direct gaps over 1.2 eV, it missed the refractive index measured below the gap by 3% on average, while Abbe numbers were about a quarter too high, and absorption near the edge was often only half the measured."}, "notes": ["The onsets share the error of HSE06's gap. In our tests on 31 oxides and halides of Zn, Cd, Ga, In, Ge, Sn or Sb, HSE06's gap was nearly always narrower than the measured one, by 0.55 eV on average.", "The remaining notes are on the crystal's structure and ground state.", "The gap of an oxide of Zn, Cd, In or tetravalent Sn in r²SCAN is often half the real one."], "structure": {"cell": {"a": 5.587, "b": 8.2, "c": 6.863}, "sites": [["In", "4a", 0, 0, 0], ["As", "4c", 0, 0.3547, 0.25], ["O", "8f", 0, 0.2525, 0.0405], ["O", "8g", 0.2495, 0.9763, 0.25]], "relaxed_in": "r²SCAN", "starting_structure": "a calculated one, made by putting other elements into a structure from the Materials Project or the Crystallography Open Database and relaxing it with the learned potential PET-OMat"}, "values": {"refractive_index_at_long_wavelengths": 1.81, "electronic_permittivity": 3.27, "refractive_index_at_589_nm": 1.84, "refractive_index_at_589_nm_by_polarisation": {"along a": 1.81, "along b": 1.83, "along c": 1.87}, "birefringence_at_long_wavelengths": 0.054, "birefringence_at_589_nm": 0.051, "abbe_number": 39, "onset_of_direct_absorption_at_1_per_μm_eV": 3.98, "onset_above_band_gap_eV": 0.49, "onset_of_direct_absorption_at_10_per_μm_eV": 5.44, "direct_absorption_at_589_nm_per_μm": 0, "efficiency_of_an_ideal_solar_cell_0.5_μm_thick_by_direct_absorption_percent": 0.3}, "ground_state": {"method": "r²SCAN", "program": "dft", "energy_above_hull_meV_per_atom": 0, "magnetic_order": "none"}, "notes_on_the_results": {"notes": ["Every transition is moved up by 1.16 eV, which makes the least direct gap 3.67 eV, as in HSE06. The band gap in HSE06 is 3.49 eV, and without phonons nothing is absorbed between the two.", "The transition across r²SCAN's least direct gap, at Γ, is weak: its Kane energy 2|p|²/m is 0.70 eV, as a mean over polarisations (2.1 along a, 0.00 along b and 0.00 along c). The first transition at that point whose mean Kane energy is 1 eV or more lies 1.08 eV higher.", "Direct absorption that is under 1 per μm, but can still matter in a thick piece, begins at the least direct gap of 3.67 eV.", "Some polarisation reaches 1 per μm at 3.70 eV, and at 4.81 eV all of them do, a spread of 1.11 eV. By axis, it is first reached at 3.70 eV along a, 4.81 eV along b and 4.75 eV along c.", "Up to 11 eV, the mean ε₂, smoothed by 0.1 eV, has a peak of 2.7 at 8.5 eV."]}, "run_times": {"this_property": ["HSE06 single point with band energies (12 atoms, 64 k-points, bands at 1 k-point): 28 s on 16 vCPUs (Intel Xeon).", "r²SCAN single point with independent-particle optics (12 atoms, 100 k-points, 50-point k-mesh for the optics, 87 bands, k·p interpolation between the k-points): 45 s on 4 vCPUs (AMD EPYC).", "r²SCAN single point with independent-particle optics (12 atoms, 100 k-points, 1 k-point for the optics, 19 empty bands): 12 s on 4 vCPUs (AMD EPYC).", "Together these used 11 vCPU-minutes."]}}